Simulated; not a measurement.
{"material": "Cu on CdS(10-10)", "family": "semiconductors under one contact", "design": {"semiconductor": "CdS", "face": "(10-10)", "contact": "Cu"}, "name": "Cu on CdS(10-10)", "semiconductor": "CdS", "semiconductor_face": "(10-10)", "contact": "Cu", "contact_structure": "fcc", "contact_space_group": "Fm-3m", "spin": "none, so any magnetic order is left out", "terminating_element": null, "segregated_element": null, "method": "Periodic cells of alternating semiconductor and contact, each with two interfaces and its own orientation of the contact, which takes the strain. The learned potential PET-MAD chose each cell's endings and arrangement. Our DFT code then relaxed all but the semiconductor's middle in r²SCAN (PAW, 480 eV). A barrier joins r²SCAN's Fermi level to the bulk's HSE06 band edges through the electrostatic potential in that middle, with spin–orbit coupling in the valence edge. It and the interface energy are means of the cell's two interfaces. The interface energy is against the bulk semiconductor and the strained contact, whose strain energy is the learned potential's, at the chemical potentials given, which are in the middle of any range that is left free, and against the pure element for any added atoms. That with no reservoir has each cell at the potentials that favour it least, of those that the two crystals allow. A relaxation has settled once its forces are under 0.12 eV/Å and the next step promises under 0.03 eV, or once they are under 0.35 eV/Å and two steps have gained under 0.03 eV.", "check_against_measurements": {"summary": "The calculated electron barriers were compared with 84 published values, for cleanly laid metals and a few silicides on 16 semiconductors, and their difference between two semiconductors under one contact was 0.42 eV off (root mean square), or 0.38 eV without two partly finished cases. Diamond, SiC, GaN and ZnO were then set aside, as their barriers had been 0.6 to 1.2 eV off in separate checks of changing the contact, and on the other eleven it was 0.30 eV off, against 0.58 eV for predicting none, with barriers that were 0.16 eV too low on average, and nearly 0.4 eV on ZnS, ZnTe and CdTe. The difference between two contacts on one III–V crystal was worse than predicting none, and so was that between two nitrides or other such compounds on Si or Ge. On Ge, counting a later comparison, six of the seven contacts that were calculated under 0.35 eV measure 0.49 to 0.60. The ordered alloys, InAs, GaSb, AlSb, AlP, BP, BAs, BeTe, CdSe, the polar faces of CdS, compound contacts on any of these but Si and Ge, hole barriers, interface energies and the effect of changing the face are unchecked.", "properties": {"electron barrier": {"bar": "missed, with an error in a change of 0.42 eV, against a bar of 0.40 and 1.50 for predicting no change, once two partly finished cases are counted", "least_change_taken_as_resolved": "0.45 eV"}}, "failed": {"a barrier's change between two contacts on one III–V crystal": "an error in a change of 0.22 eV, against a bar of 0.40 and 0.17 for predicting no change", "a barrier's change between two nitrides or other such compounds on Si or Ge": "an error in a change of 0.36 eV, against a bar of 0.40 and 0.26 for predicting no change"}}, "notes": ["every interface is clean and at 0 K; the search lets the outer 3 to 4 Å of each crystal mix, which for a reactive metal can take up most or all of the contact, as that may be only 11 Å thick", "the search is short and can miss the lowest arrangement, and the barriers have no image lowering or band bending", "the k-mesh is shifted to leave out the zone's centre, so states at a band's very edge aren't sampled; a negative barrier means that the Fermi level lies in the band, and its size is rough", "VASP supplied the band edges' small steps from the k-mesh to the true extrema, and the spin–orbit shift"], "caution": "Some of these results are doubtful; see the notes after them.", "electron_barrier_eV": 0.19, "hole_barrier_eV": 1.97, "hse06_band_gap_eV": 2.16, "interface_energy_J_per_m2": 1.0, "interface_energy_with_no_reservoir_J_per_m2": 1.36, "values_are": "means over the cells", "cells_without_a_result": 0, "barrier_standard_error_eV": 0.07, "barrier_standard_error_is": "from the 0.14 eV by which such a contact's cells usually scatter", "chemical_potentials_against_the_elements_eV": {"Cd": -0.81, "S": -0.81, "Cu": 0.0}, "cells": [{"contact_face": "(100)", "contact_strains_percent": [4.3, -2.2], "area_angstrom2": 84.8, "formula": "Cd37Cu107S42", "electron_barrier_eV": 0.15, "hole_barrier_eV": 2.02, "interface_energy_J_per_m2": 0.97, "rough_electron_barriers_at_the_semiconductors_upper_and_lower_faces_from_the_field_in_its_middle_eV": [0.07, 0.22], "k_mesh": [4, 4, 1], "largest_force_eV_per_angstrom": 0.065, "relaxation_settled": true, "thickest_mixed_layer_angstrom": 1.2, "contact_atoms": 107, "contact_atoms_over_3.6_angstrom_from_the_semiconductors": 70, "structure_from_the_learned_potential": {"lattice_angstrom": [[4.17, 6.778, 0.0], [-8.341, 6.778, 0.0], [3.635, -0.374, 38.0]], "species": ["Cu", "Cu", "Cu", "Cu", "Cu", "Cu", "Cu", "Cu", "Cu", "Cu", "Cu", "Cu", "Cu", "Cu", "Cu", "Cu", "Cu", "Cu", "Cu", "Cu", "Cu", "Cu", "Cu", "Cu", "Cu", "Cd", "S", "S", "S", "Cu", "Cu", "S", "S", "S", "Cd", "Cd", "Cd", "Cd", "Cd", "S", "S", "Cd", "S", "Cd", "S", "Cd", "S", "Cd", "S", "Cd", "S", "Cd", "S", "Cd", "S", "Cd", "S", "Cd", "S", "Cd", "S", "Cd", "S", "Cd", "S", "Cd", "S", "Cd", "S", "Cd", "S", "Cd", "S", "Cd", "S", "Cd", "S", "Cd", "S", "Cd", "S", "Cd", "S", "Cd", "S", "Cd", "S", "Cd", "S", "Cd", "S", "Cd", "S", "S", "Cd", "S", "Cd", "Cd", "Cd", "S", "Cd", "S", "S", "Cu", "Cu", "S", "S", "S", "Cu", "Cu", "Cu", "Cu", "Cu", "Cu", "Cu", "Cu", "Cu", "Cu", "Cu", "Cu", "Cu", "Cu", "Cu", "Cu", "Cu", "Cu", "Cu", "Cu", "Cu", "Cu", "Cu", "Cu", "Cu", "Cu", "Cu", "Cu", "Cu", "Cu", "Cu", "Cu", "Cu", "Cu", "Cu", "Cu", "Cu", "Cu", "Cu", "Cu", "Cu", "Cu", "Cu", "Cu", "Cu", "Cu", "Cu", "Cu", "Cu", "Cu", "Cu", "Cu", "Cu", "Cu", "Cu", "Cu", "Cu", "Cu", "Cu", "Cu", "Cu", "Cu", "Cu", "Cu", "Cu", "Cu", "Cu", "Cu", "Cu", "Cu", "Cu", "Cu", "Cu", "Cu", "Cu", "Cu", "Cu", "Cu"], "cartesian_positions_angstrom": [[-4.247, 4.122, -14.727], [-0.739, 3.62, -14.707], [-2.307, 5.73, -14.686], [1.25, 5.172, -14.68], [-3.557, 11.38, -14.663], [1.536, 8.82, -14.69], [-5.539, 9.816, -14.66], [-1.969, 9.284, -14.644], [-5.892, 6.21, -14.616], [3.18, 6.717, -14.613], [-3.898, 7.754, -14.591], [0.876, 1.507, -14.594], [-0.378, 7.279, -14.607], [-0.539, 5.478, -12.976], [2.952, 4.812, -12.968], [-2.479, 3.929, -12.972], [-4.092, 5.949, -12.929], [-1.791, 11.075, -12.926], [1.008, 3.324, -12.914], [-5.659, 8.064, -12.882], [-0.986, 1.913, -12.882], [-3.71, 9.538, -12.868], [1.47, 6.969, -12.882], [-0.155, 9.042, -12.852], [-2.122, 7.489, -12.764], [-7.736, 6.618, -12.308], [-4.175, 4.193, -11.357], [-4.046, 11.049, -11.15], [-0.094, 4.271, -11.126], [-4.058, 7.601, -11.068], [-0.121, 7.078, -11.057], [2.048, 7.432, -10.527], [-6.165, 7.603, -10.359], [-2.066, 7.544, -10.15], [2.091, 3.356, -10.111], [-2.115, 3.122, -10.056], [-1.977, 10.044, -9.944], [2.088, 6.734, -7.99], [-6.244, 6.814, -7.881], [-2.119, 4.113, -7.766], [2.075, 4.193, -7.762], [-2.1, 6.647, -7.728], [-2.055, 11.042, -7.693], [-4.183, 3.287, -6.541], [0.028, 7.53, -6.676], [-4.169, 10.16, -6.588], [-4.17, 7.606, -6.641], [-0.003, 3.327, -6.575], [-0.026, 0.778, -6.696], [0.0, 6.781, -4.214], [0.0, 4.226, -4.214], [-4.17, 6.781, -4.214], [-4.17, 4.226, -4.214], [0.0, 0.003, -4.214], [-4.17, 11.004, -4.214], [-2.085, 3.392, -3.01], [2.085, 7.615, -3.01], [-2.085, 10.169, -3.01], [-2.085, 7.615, -3.01], [2.085, 3.392, -3.01], [-6.256, 7.615, -3.01], [2.085, 6.781, -0.602], [2.085, 4.226, -0.602], [-2.085, 6.781, -0.602], [-2.085, 4.226, -0.602], [-6.256, 6.781, -0.602], [-2.085, 11.004, -0.602], [0.0, 3.392, 0.602], [0.0, 0.837, 0.602], [-4.17, 3.392, 0.602], [0.0, 7.615, 0.602], [-4.17, 10.169, 0.602], [-4.17, 7.615, 0.602], [0.0, 0.003, 3.01], [-4.17, 11.004, 3.01], [0.0, 6.781, 3.01], [0.0, 4.226, 3.01], [-4.17, 6.781, 3.01], [-4.17, 4.226, 3.01], [2.085, 3.392, 4.214], [-6.256, 7.615, 4.214], [-2.085, 3.392, 4.214], [2.085, 7.615, 4.214], [-2.085, 10.169, 4.214], [-2.085, 7.615, 4.214], [-6.254, 6.786, 6.6], [-2.133, 11.004, 6.647], [2.135, 6.685, 6.568], [2.093, 4.144, 6.704], [-2.121, 6.696, 6.538], [-2.052, 4.16, 6.656], [-0.03, 10.056, 7.641], [-4.142, 7.675, 7.713], [-0.006, 7.527, 7.672], [0.01, 3.293, 7.901], [-0.001, 0.758, 7.856], [-4.158, 10.224, 8.017], [-4.084, 6.667, 9.971], [-0.14, 6.437, 9.878], [-4.179, 4.156, 10.069], [-8.212, 6.85, 10.27], [-0.06, 4.001, 10.415], [-4.167, 11.066, 10.489], [-1.999, 11.086, 10.922], [-2.204, 3.969, 10.969], [-5.966, 8.022, 11.136], [-2.029, 7.676, 11.241], [1.847, 7.371, 11.25], [-5.438, 9.977, 12.56], [-4.153, 4.249, 12.644], [1.35, 5.366, 12.705], [-5.785, 6.294, 12.718], [-0.522, 3.76, 12.734], [-2.191, 5.837, 12.761], [-3.553, 11.528, 12.766], [-3.872, 7.87, 12.765], [-0.243, 7.411, 12.806], [-2.511, 2.24, 12.81], [-1.917, 9.442, 12.804], [0.963, 1.653, 12.862], [3.288, 6.859, 12.915], [-2.372, 4.035, 14.456], [-1.732, 11.285, 14.453], [1.192, 3.51, 14.483], [3.084, 4.996, 14.52], [-3.994, 6.056, 14.503], [-3.698, 9.726, 14.516], [-0.416, 5.556, 14.529], [-0.125, 9.248, 14.535], [-5.562, 8.165, 14.55], [-7.495, 6.566, 14.562], [-0.745, 1.962, 14.567], [-2.06, 7.642, 14.56], [1.459, 7.147, 14.594], [-3.483, 11.537, 16.298], [-1.905, 9.49, 16.275], [-0.3, 7.4, 16.296], [1.336, 5.296, 16.308], [-5.421, 9.994, 16.312], [-3.813, 7.897, 16.292], [-2.213, 5.814, 16.278], [-0.6, 3.759, 16.296], [1.017, 1.656, 16.29], [-5.732, 6.326, 16.289], [-4.142, 4.267, 16.291], [-2.531, 2.207, 16.286], [3.246, 6.866, 16.291], [-3.646, 9.727, 18.066], [-2.054, 7.654, 18.052], [-0.448, 5.576, 18.051], [1.159, 3.481, 18.063], [-5.566, 8.162, 18.064], [-3.97, 6.083, 18.059], [-2.373, 4.006, 18.048], [-0.76, 1.917, 18.046], [-7.494, 6.604, 18.048], [-1.724, 11.293, 18.062], [-0.134, 9.217, 18.047], [1.478, 7.14, 18.051], [3.097, 5.043, 18.063], [-3.801, 7.907, 19.821], [-2.212, 5.825, 19.815], [-0.614, 3.752, 19.808], [1.01, 1.656, 19.814], [-5.731, 6.338, 19.818], [-4.128, 4.253, 19.817], [-2.534, 2.184, 19.806], [3.255, 6.87, 19.806], [-3.476, 11.558, 19.83], [-1.882, 9.471, 19.835], [-0.293, 7.395, 19.813], [1.318, 5.315, 19.812], [-5.411, 10.001, 19.822], [-3.975, 6.092, 21.588], [-2.373, 4.0, 21.574], [-0.762, 1.909, 21.561], [-7.486, 6.618, 21.582], [-1.695, 11.288, 21.596], [-0.12, 9.187, 21.597], [1.483, 7.14, 21.559], [3.099, 5.07, 21.583], [-3.654, 9.736, 21.584], [-2.052, 7.635, 21.601], [-0.46, 5.594, 21.588], [1.151, 3.501, 21.55], [-5.555, 8.157, 21.576]]}, "structure_relaxed_in_r2scan": {"lattice_angstrom": [[4.17, 6.778, 0.0], [-8.341, 6.778, 0.0], [3.645, -0.375, 38.076]], "species": ["Cu", "Cu", "Cu", "Cu", "Cu", "Cu", "Cu", "Cu", "Cu", "Cu", "Cu", "Cu", "Cu", "Cu", "Cu", "Cu", "Cu", "Cu", "Cu", "Cu", "Cu", "Cu", "Cu", "Cu", "Cu", "Cd", "S", "S", "S", "Cu", "Cu", "S", "S", "S", "Cd", "Cd", "Cd", "Cd", "Cd", "S", "S", "Cd", "S", "Cd", "S", "Cd", "S", "Cd", "S", "Cd", "S", "Cd", "S", "Cd", "S", "Cd", "S", "Cd", "S", "Cd", "S", "Cd", "S", "Cd", "S", "Cd", "S", "Cd", "S", "Cd", "S", "Cd", "S", "Cd", "S", "Cd", "S", "Cd", "S", "Cd", "S", "Cd", "S", "Cd", "S", "Cd", "S", "Cd", "S", "Cd", "S", "Cd", "S", "S", "Cd", "S", "Cd", "Cd", "Cd", "S", "Cd", "S", "S", "Cu", "Cu", "S", "S", "S", "Cu", "Cu", "Cu", "Cu", "Cu", "Cu", "Cu", "Cu", "Cu", "Cu", "Cu", "Cu", "Cu", "Cu", "Cu", "Cu", "Cu", "Cu", "Cu", "Cu", "Cu", "Cu", "Cu", "Cu", "Cu", "Cu", "Cu", "Cu", "Cu", "Cu", "Cu", "Cu", "Cu", "Cu", "Cu", "Cu", "Cu", "Cu", "Cu", "Cu", "Cu", "Cu", "Cu", "Cu", "Cu", "Cu", "Cu", "Cu", "Cu", "Cu", "Cu", "Cu", "Cu", "Cu", "Cu", "Cu", "Cu", "Cu", "Cu", "Cu", "Cu", "Cu", "Cu", "Cu", "Cu", "Cu", "Cu", "Cu", "Cu", "Cu", "Cu", "Cu", "Cu", "Cu", "Cu", "Cu", "Cu", "Cu"], "cartesian_positions_angstrom": [[-4.252, 4.12, -14.762], [-0.748, 3.631, -14.737], [-2.314, 5.719, -14.717], [1.241, 5.166, -14.694], [-3.558, 11.377, -14.678], [1.509, 8.822, -14.729], [-5.544, 9.836, -14.683], [-1.971, 9.29, -14.678], [-5.89, 6.207, -14.65], [3.178, 6.702, -14.644], [-3.897, 7.761, -14.621], [0.877, 1.518, -14.617], [-0.379, 7.265, -14.627], [-0.561, 5.468, -12.973], [2.95, 4.821, -12.969], [-2.497, 3.906, -13.013], [-4.09, 5.963, -12.946], [-1.772, 11.08, -12.963], [0.99, 3.325, -12.902], [-5.658, 8.067, -12.924], [-0.989, 1.894, -12.979], [-3.704, 9.537, -12.869], [1.466, 6.969, -12.901], [-0.165, 9.02, -12.863], [-2.126, 7.489, -12.801], [-7.741, 6.647, -12.318], [-4.166, 4.196, -11.374], [-4.061, 11.062, -11.135], [-0.023, 4.358, -11.067], [-4.054, 7.612, -11.117], [-0.143, 7.081, -11.094], [2.002, 7.464, -10.457], [-6.143, 7.599, -10.316], [-2.078, 7.563, -10.128], [2.111, 3.338, -10.086], [-2.052, 3.159, -10.104], [-1.966, 10.063, -9.956], [2.082, 6.744, -8.001], [-6.245, 6.814, -7.887], [-2.113, 4.127, -7.759], [2.08, 4.202, -7.718], [-2.097, 6.661, -7.75], [-2.053, 11.044, -7.67], [-4.171, 3.284, -6.56], [0.026, 7.533, -6.644], [-4.161, 10.143, -6.598], [-4.171, 7.602, -6.616], [-0.009, 3.319, -6.589], [-0.028, 0.778, -6.67], [0.0, 6.781, -4.214], [0.0, 4.226, -4.214], [-4.17, 6.781, -4.214], [-4.17, 4.226, -4.214], [0.0, 0.003, -4.214], [-4.17, 11.004, -4.214], [-2.085, 3.392, -3.01], [2.085, 7.615, -3.01], [-2.085, 10.169, -3.01], [-2.085, 7.615, -3.01], [2.085, 3.392, -3.01], [-6.256, 7.615, -3.01], [2.085, 6.781, -0.602], [2.085, 4.226, -0.602], [-2.085, 6.781, -0.602], [-2.085, 4.226, -0.602], [-6.256, 6.781, -0.602], [-2.085, 11.004, -0.602], [0.0, 3.392, 0.602], [0.0, 0.837, 0.602], [-4.17, 3.392, 0.602], [0.0, 7.615, 0.602], [-4.17, 10.169, 0.602], [-4.17, 7.615, 0.602], [0.0, 0.003, 3.01], [-4.17, 11.004, 3.01], [0.0, 6.781, 3.01], [0.0, 4.226, 3.01], [-4.17, 6.781, 3.01], [-4.17, 4.226, 3.01], [2.085, 3.392, 4.214], [-6.256, 7.615, 4.214], [-2.085, 3.392, 4.214], [2.085, 7.615, 4.214], [-2.085, 10.169, 4.214], [-2.085, 7.615, 4.214], [-6.25, 6.776, 6.61], [-2.137, 11.006, 6.619], [2.131, 6.677, 6.579], [2.091, 4.146, 6.678], [-2.118, 6.691, 6.55], [-2.058, 4.163, 6.626], [-0.033, 10.068, 7.655], [-4.142, 7.685, 7.68], [-0.005, 7.54, 7.648], [0.004, 3.302, 7.902], [-0.001, 0.765, 7.82], [-4.158, 10.232, 8.025], [-4.092, 6.69, 9.972], [-0.148, 6.436, 9.876], [-4.184, 4.181, 10.034], [-8.209, 6.874, 10.27], [-0.105, 3.996, 10.363], [-4.145, 11.092, 10.444], [-1.982, 11.105, 10.961], [-2.232, 3.973, 11.001], [-5.972, 8.066, 11.11], [-2.031, 7.682, 11.23], [1.835, 7.359, 11.243], [-5.439, 9.978, 12.581], [-4.161, 4.253, 12.668], [1.357, 5.356, 12.727], [-5.781, 6.298, 12.702], [-0.519, 3.771, 12.733], [-2.196, 5.826, 12.755], [-3.558, 11.518, 12.772], [-3.858, 7.876, 12.779], [-0.249, 7.406, 12.809], [-2.516, 2.246, 12.794], [-1.908, 9.447, 12.795], [0.957, 1.662, 12.837], [3.297, 6.848, 12.896], [-2.369, 4.032, 14.457], [-1.741, 11.289, 14.454], [1.195, 3.506, 14.488], [3.084, 4.998, 14.525], [-3.995, 6.066, 14.51], [-3.687, 9.716, 14.522], [-0.418, 5.562, 14.534], [-0.125, 9.236, 14.545], [-5.564, 8.164, 14.543], [-7.492, 6.574, 14.555], [-0.744, 1.951, 14.56], [-2.054, 7.64, 14.561], [1.466, 7.146, 14.585], [-3.481, 11.54, 16.309], [-1.901, 9.493, 16.297], [-0.296, 7.398, 16.31], [1.338, 5.295, 16.324], [-5.419, 9.996, 16.324], [-3.809, 7.9, 16.308], [-2.212, 5.812, 16.292], [-0.597, 3.754, 16.298], [1.025, 1.655, 16.303], [-5.738, 6.328, 16.299], [-4.141, 4.268, 16.291], [-2.524, 2.206, 16.299], [3.242, 6.863, 16.302], [-3.65, 9.731, 18.08], [-2.049, 7.652, 18.069], [-0.441, 5.573, 18.07], [1.156, 3.481, 18.07], [-5.56, 8.16, 18.082], [-3.974, 6.085, 18.075], [-2.372, 4.007, 18.05], [-0.752, 1.914, 18.064], [-7.499, 6.608, 18.065], [-1.718, 11.294, 18.072], [-0.13, 9.218, 18.065], [1.476, 7.143, 18.073], [3.102, 5.042, 18.082], [-3.794, 7.911, 19.852], [-2.212, 5.829, 19.834], [-0.615, 3.755, 19.825], [1.018, 1.651, 19.837], [-5.735, 6.341, 19.838], [-4.123, 4.255, 19.834], [-2.529, 2.182, 19.828], [3.252, 6.868, 19.833], [-3.468, 11.553, 19.848], [-1.884, 9.473, 19.856], [-0.29, 7.398, 19.849], [1.324, 5.313, 19.834], [-5.416, 10.001, 19.846], [-3.969, 6.096, 21.612], [-2.371, 4.002, 21.6], [-0.763, 1.903, 21.582], [-7.486, 6.611, 21.608], [-1.687, 11.29, 21.627], [-0.114, 9.191, 21.624], [1.488, 7.136, 21.6], [3.106, 5.07, 21.609], [-3.659, 9.74, 21.613], [-2.047, 7.643, 21.642], [-0.454, 5.597, 21.614], [1.148, 3.498, 21.573], [-5.554, 8.153, 21.615]]}}, {"contact_face": "(100)", "contact_strains_percent": [4.5, -0.5], "area_angstrom2": 113.1, "formula": "Cd57Cu136S61", "electron_barrier_eV": 0.14, "hole_barrier_eV": 2.03, "interface_energy_J_per_m2": 1.02, "k_mesh": [4, 2, 1], "largest_force_eV_per_angstrom": 0.064, "relaxation_settled": true, "thickest_mixed_layer_angstrom": 1.1, "contact_atoms": 136, "contact_atoms_over_3.6_angstrom_from_the_semiconductors": 92, "structure_from_the_learned_potential": {"lattice_angstrom": [[4.17, 6.778, 0.0], [-12.511, 6.778, 0.0], [-7.749, 0.023, 40.495]], "species": ["Cu", "Cu", "Cu", "Cu", "Cu", "Cu", "Cu", "Cu", "Cu", "Cu", "Cu", "Cu", "Cu", "Cu", "Cu", "Cu", "Cu", "Cu", "Cu", "Cu", "Cu", "Cu", "Cu", "Cu", "Cu", "Cu", "Cu", "Cu", "Cu", "Cu", "Cu", "Cu", "Cd", "S", "S", "S", "S", "Cu", "Cu", "S", "S", "S", "S", "Cd", "Cd", "Cd", "Cd", "Cd", "Cd", "Cd", "S", "S", "S", "S", "Cd", "Cd", "S", "Cd", "S", "Cd", "S", "Cd", "S", "Cd", "S", "Cd", "S", "Cd", "S", "Cd", "S", "Cd", "S", "Cd", "S", "Cd", "S", "Cd", "S", "Cd", "S", "Cd", "S", "Cd", "S", "Cd", "S", "Cd", "S", "Cd", "S", "Cd", "S", "Cd", "S", "Cd", "S", "Cd", "S", "Cd", "S", "Cd", "S", "Cd", "S", "Cd", "S", "Cd", "S", "Cd", "S", "Cd", "S", "Cd", "S", "Cd", "S", "Cd", "S", "S", "S", "S", "Cd", "Cd", "Cd", "S", "Cd", "Cd", "Cd", "Cd", "S", "S", "Cd", "S", "S", "S", "S", "S", "S", "Cd", "Cd", "Cd", "Cd", "Cd", "Cd", "Cd", "Cd", "S", "S", "S", "S", "S", "Cu", "Cu", "Cu", "Cu", "Cu", "Cu", "Cu", "Cu", "Cu", "Cu", "Cu", "Cu", "Cu", "Cu", "Cu", "Cu", "Cu", "Cu", "Cu", "Cu", "Cu", "Cu", "Cu", "Cu", "Cu", "Cu", "Cu", "Cu", "Cu", "Cu", "Cu", "Cu", "Cu", "Cu", "Cu", "Cu", "Cu", "Cu", "Cu", "Cu", "Cu", "Cu", "Cu", "Cu", "Cu", "Cu", "Cu", "Cu", "Cu", "Cu", "Cu", "Cu", "Cu", "Cu", "Cu", "Cu", "Cu", "Cu", "Cu", "Cu", "Cu", "Cu", "Cu", "Cu", "Cu", "Cu", "Cu", "Cu", "Cu", "Cu", "Cu", "Cu", "Cu", "Cu", "Cu", "Cu", "Cu", "Cu", "Cu", "Cu", "Cu", "Cu", "Cu", "Cu", "Cu", "Cu", "Cu", "Cu", "Cu", "Cu", "Cu", "Cu", "Cu", "Cu", "Cu", "Cu", "Cu", "Cu", "Cu", "Cu", "Cu", "Cu"], "cartesian_positions_angstrom": [[-4.537, 10.688, -14.548], [-4.998, 3.465, -14.553], [-2.759, 8.692, -14.554], [0.668, 4.694, -14.52], [-6.703, 5.569, -14.531], [-2.987, 5.116, -14.536], [-8.209, 11.086, -14.492], [-1.048, 6.722, -14.521], [-10.418, 5.915, -14.487], [-10.174, 9.438, -14.477], [-6.464, 9.063, -14.479], [-1.364, 3.027, -14.483], [2.588, 6.285, -14.475], [0.882, 8.246, -14.47], [-4.73, 7.162, -14.466], [-8.433, 7.506, -14.43], [0.367, 1.077, -14.418], [-4.86, 5.322, -12.912], [-6.801, 3.74, -12.899], [-1.212, 4.889, -12.87], [-8.551, 5.723, -12.798], [-3.229, 3.276, -12.792], [0.481, 2.869, -12.773], [-6.343, 10.874, -12.757], [-2.765, 6.975, -12.782], [2.423, 4.463, -12.747], [-8.301, 9.26, -12.739], [-4.56, 8.897, -12.737], [-8.104, 12.882, -12.691], [-10.292, 7.664, -12.677], [-1.498, 1.244, -12.671], [-6.54, 7.3, -12.642], [-0.044, 7.32, -12.044], [-4.272, 10.778, -11.28], [-8.254, 11.062, -11.238], [0.242, 4.502, -11.17], [-4.208, 4.363, -10.992], [-4.398, 6.864, -10.992], [-8.451, 7.396, -10.912], [2.026, 7.68, -10.475], [-2.26, 7.482, -10.402], [-10.58, 7.494, -10.358], [-6.378, 7.456, -10.157], [-1.893, 3.38, -10.14], [-2.073, 9.96, -10.026], [-10.348, 9.952, -10.007], [-6.304, 9.946, -9.888], [2.1, 6.818, -8.035], [-10.455, 6.762, -7.872], [-2.062, 6.718, -7.915], [-2.056, 4.182, -7.771], [-6.272, 4.098, -7.705], [2.107, 4.252, -7.776], [-6.246, 10.998, -7.674], [-6.294, 6.619, -7.696], [-4.123, 3.307, -6.574], [0.02, 7.541, -6.698], [0.03, 3.363, -6.585], [-0.027, 0.807, -6.679], [-4.183, 10.046, -6.532], [-4.163, 7.518, -6.672], [-8.367, 10.14, -6.565], [-8.378, 7.59, -6.649], [0.0, 6.781, -4.214], [0.0, 4.226, -4.214], [0.0, 0.003, -4.214], [-8.341, 11.004, -4.214], [-4.17, 6.781, -4.214], [-4.17, 4.226, -4.214], [-8.341, 6.781, -4.214], [-4.17, 11.004, -4.214], [-2.085, 3.392, -3.01], [2.085, 7.615, -3.01], [2.085, 3.392, -3.01], [-10.426, 7.615, -3.01], [-6.256, 3.392, -3.01], [-2.085, 7.615, -3.01], [-6.256, 10.169, -3.01], [-6.256, 7.615, -3.01], [2.085, 6.781, -0.602], [2.085, 4.226, -0.602], [-10.426, 6.781, -0.602], [-6.256, 11.004, -0.602], [-2.085, 6.781, -0.602], [-2.085, 4.226, -0.602], [-6.256, 6.781, -0.602], [-6.256, 4.226, -0.602], [0.0, 3.392, 0.602], [0.0, 0.837, 0.602], [-8.341, 10.169, 0.602], [-8.341, 7.615, 0.602], [-4.17, 3.392, 0.602], [0.0, 7.615, 0.602], [-4.17, 10.169, 0.602], [-4.17, 7.615, 0.602], [0.0, 0.003, 3.01], [-8.341, 11.004, 3.01], [-8.341, 6.781, 3.01], [-4.17, 11.004, 3.01], [0.0, 6.781, 3.01], [0.0, 4.226, 3.01], [-4.17, 6.781, 3.01], [-4.17, 4.226, 3.01], [2.085, 3.392, 4.214], [-10.426, 7.615, 4.214], [-6.256, 10.169, 4.214], [-6.256, 7.615, 4.214], [-2.085, 3.392, 4.214], [2.085, 7.615, 4.214], [-6.256, 3.392, 4.214], [-2.085, 7.615, 4.214], [-10.425, 6.726, 6.569], [-6.262, 10.957, 6.645], [-6.224, 6.744, 6.595], [-6.272, 4.187, 6.661], [2.099, 6.739, 6.57], [2.087, 4.194, 6.641], [-2.114, 6.771, 6.604], [-2.094, 4.215, 6.647], [0.016, 7.641, 7.688], [-8.343, 7.591, 7.731], [0.009, 0.817, 7.743], [-4.187, 10.094, 7.837], [-0.008, 3.369, 7.824], [-8.349, 10.141, 7.846], [-4.177, 7.544, 7.878], [-4.172, 3.413, 7.882], [0.101, 6.75, 10.018], [-8.411, 6.67, 10.052], [-8.335, 13.476, 10.088], [0.044, 4.226, 10.244], [-4.304, 10.916, 10.284], [-4.166, 6.702, 10.314], [-8.356, 10.948, 10.289], [-4.192, 4.166, 10.356], [-1.963, 7.607, 11.19], [2.138, 7.704, 11.219], [-10.449, 7.596, 11.272], [-6.367, 7.456, 11.323], [-2.186, 10.142, 11.419], [2.071, 3.384, 11.503], [-6.335, 10.005, 11.523], [-2.035, 3.51, 11.519], [-1.164, 7.465, 13.535], [-6.868, 6.607, 13.615], [-10.6, 6.899, 13.632], [2.237, 7.217, 13.628], [-2.826, 10.003, 13.99], [-3.944, 6.229, 13.967], [-1.598, 3.892, 14.045], [2.111, 3.714, 14.072], [-6.653, 10.158, 14.096], [-3.481, 4.379, 15.397], [-4.818, 9.914, 15.457], [-3.204, 7.866, 15.443], [-8.56, 10.325, 15.485], [0.253, 3.859, 15.473], [-1.195, 9.452, 15.502], [-1.42, 5.825, 15.541], [-6.59, 11.939, 15.566], [-10.529, 8.695, 15.569], [2.218, 5.503, 15.572], [-8.782, 6.747, 15.587], [0.008, 0.312, 15.575], [-6.882, 8.37, 15.6], [-1.733, 2.241, 15.573], [-7.138, 4.818, 15.594], [0.468, 7.459, 15.591], [-5.234, 6.385, 15.72], [-3.586, 2.562, 17.241], [-10.653, 6.923, 17.285], [-1.358, 7.68, 17.258], [-3.071, 9.682, 17.275], [2.33, 7.284, 17.287], [-5.242, 4.481, 17.287], [-6.742, 10.14, 17.333], [2.09, 3.72, 17.324], [0.371, 5.663, 17.316], [-8.449, 12.081, 17.33], [-1.58, 4.088, 17.308], [0.127, 2.122, 17.321], [-3.292, 6.107, 17.304], [-8.946, 4.917, 17.335], [-8.711, 8.551, 17.342], [-7.012, 6.56, 17.341], [-5.025, 8.182, 17.34], [2.208, 5.526, 19.051], [0.485, 7.517, 19.012], [-1.226, 9.479, 19.019], [-3.177, 7.904, 19.032], [-4.898, 9.922, 19.07], [-6.616, 11.924, 19.062], [0.005, 0.336, 19.06], [-1.731, 2.309, 19.025], [-3.421, 4.312, 19.03], [-7.089, 4.709, 19.019], [-8.831, 6.727, 19.072], [-10.548, 8.7, 19.062], [0.249, 3.907, 19.059], [-1.466, 5.912, 19.031], [-5.139, 6.312, 19.018], [-6.868, 8.329, 19.07], [-8.585, 10.315, 19.075], [2.324, 7.32, 20.783], [-3.562, 2.526, 20.767], [-5.26, 4.506, 20.757], [-3.054, 9.696, 20.773], [-8.935, 4.918, 20.789], [-10.666, 6.918, 20.806], [0.117, 2.134, 20.794], [-1.593, 4.12, 20.77], [-3.306, 6.11, 20.772], [-6.973, 6.499, 20.769], [-8.703, 8.517, 20.806], [2.084, 3.735, 20.789], [0.365, 5.729, 20.773], [-1.344, 7.703, 20.776], [-5.012, 8.099, 20.774], [-6.739, 10.118, 20.794], [-8.461, 12.108, 20.797], [-1.727, 2.349, 22.513], [-3.435, 4.315, 22.518], [-5.141, 6.29, 22.505], [-7.091, 4.699, 22.516], [-8.81, 6.695, 22.518], [-10.543, 8.728, 22.519], [0.238, 3.949, 22.523], [-1.472, 5.91, 22.519], [-3.181, 7.901, 22.514], [-6.847, 8.298, 22.501], [-8.582, 10.326, 22.53], [2.208, 5.531, 22.526], [0.485, 7.522, 22.517], [-1.226, 9.504, 22.522], [-4.893, 9.894, 22.519], [-6.604, 11.893, 22.535], [0.001, 0.343, 22.521], [-1.614, 4.129, 24.276], [-3.313, 6.121, 24.258], [-5.019, 8.078, 24.243], [-6.972, 6.507, 24.25], [-8.677, 8.496, 24.22], [2.084, 3.755, 24.257], [0.363, 5.755, 24.27], [-1.355, 7.709, 24.259], [-3.075, 9.669, 24.277], [-6.733, 10.086, 24.254], [-8.438, 12.128, 24.278], [2.331, 7.344, 24.237], [-3.562, 2.521, 24.279], [-5.265, 4.504, 24.277], [-8.915, 4.891, 24.269], [-10.656, 6.928, 24.232], [0.123, 2.142, 24.231]]}, "structure_relaxed_in_r2scan": {"lattice_angstrom": [[4.17, 6.778, 0.0], [-12.511, 6.778, 0.0], [-7.76, 0.01, 40.555]], "species": ["Cu", "Cu", "Cu", "Cu", "Cu", "Cu", "Cu", "Cu", "Cu", "Cu", "Cu", "Cu", "Cu", "Cu", "Cu", "Cu", "Cu", "Cu", "Cu", "Cu", "Cu", "Cu", "Cu", "Cu", "Cu", "Cu", "Cu", "Cu", "Cu", "Cu", "Cu", "Cu", "Cd", "S", "S", "S", "S", "Cu", "Cu", "S", "S", "S", "S", "Cd", "Cd", "Cd", "Cd", "Cd", "Cd", "Cd", "S", "S", "S", "S", "Cd", "Cd", "S", "Cd", "S", "Cd", "S", "Cd", "S", "Cd", "S", "Cd", "S", "Cd", "S", "Cd", "S", "Cd", "S", "Cd", "S", "Cd", "S", "Cd", "S", "Cd", "S", "Cd", "S", "Cd", "S", "Cd", "S", "Cd", "S", "Cd", "S", "Cd", "S", "Cd", "S", "Cd", "S", "Cd", "S", "Cd", "S", "Cd", "S", "Cd", "S", "Cd", "S", "Cd", "S", "Cd", "S", "Cd", "S", "Cd", "S", "Cd", "S", "Cd", "S", "S", "S", "S", "Cd", "Cd", "Cd", "S", "Cd", "Cd", "Cd", "Cd", "S", "S", "Cd", "S", "S", "S", "S", "S", "S", "Cd", "Cd", "Cd", "Cd", "Cd", "Cd", "Cd", "Cd", "S", "S", "S", "S", "S", "Cu", "Cu", "Cu", "Cu", "Cu", "Cu", "Cu", "Cu", "Cu", "Cu", "Cu", "Cu", "Cu", "Cu", "Cu", "Cu", "Cu", "Cu", "Cu", "Cu", "Cu", "Cu", "Cu", "Cu", "Cu", "Cu", "Cu", "Cu", "Cu", "Cu", "Cu", "Cu", "Cu", "Cu", "Cu", "Cu", "Cu", "Cu", "Cu", "Cu", "Cu", "Cu", "Cu", "Cu", "Cu", "Cu", "Cu", "Cu", "Cu", "Cu", "Cu", "Cu", "Cu", "Cu", "Cu", "Cu", "Cu", "Cu", "Cu", "Cu", "Cu", "Cu", "Cu", "Cu", "Cu", "Cu", "Cu", "Cu", "Cu", "Cu", "Cu", "Cu", "Cu", "Cu", "Cu", "Cu", "Cu", "Cu", "Cu", "Cu", "Cu", "Cu", "Cu", "Cu", "Cu", "Cu", "Cu", "Cu", "Cu", "Cu", "Cu", "Cu", "Cu", "Cu", "Cu", "Cu", "Cu", "Cu", "Cu", "Cu", "Cu", "Cu"], "cartesian_positions_angstrom": [[-4.536, 10.698, -14.574], [-4.989, 3.47, -14.563], [-2.759, 8.698, -14.578], [0.679, 4.706, -14.529], [-6.701, 5.571, -14.557], [-2.975, 5.117, -14.546], [-8.204, 11.088, -14.517], [-1.034, 6.725, -14.534], [-10.419, 5.918, -14.504], [-10.172, 9.446, -14.49], [-6.468, 9.074, -14.505], [-1.351, 3.038, -14.485], [2.595, 6.29, -14.493], [0.888, 8.254, -14.476], [-4.718, 7.16, -14.485], [-8.428, 7.509, -14.442], [0.376, 1.082, -14.428], [-4.857, 5.331, -12.917], [-6.809, 3.744, -12.93], [-1.194, 4.907, -12.87], [-8.548, 5.725, -12.808], [-3.22, 3.284, -12.794], [0.492, 2.871, -12.77], [-6.341, 10.883, -12.784], [-2.757, 6.976, -12.812], [2.44, 4.474, -12.776], [-8.3, 9.258, -12.747], [-4.562, 8.894, -12.764], [-8.097, 12.879, -12.707], [-10.293, 7.659, -12.688], [-1.501, 1.24, -12.678], [-6.531, 7.303, -12.682], [-0.05, 7.322, -12.07], [-4.272, 10.765, -11.297], [-8.251, 11.069, -11.245], [0.209, 4.465, -11.137], [-4.213, 4.366, -10.992], [-4.425, 6.903, -11.057], [-8.432, 7.399, -10.975], [2.018, 7.66, -10.46], [-2.294, 7.48, -10.376], [-10.545, 7.497, -10.329], [-6.39, 7.452, -10.123], [-1.917, 3.364, -10.144], [-2.076, 9.96, -10.041], [-10.337, 9.958, -10.014], [-6.296, 9.947, -9.895], [2.102, 6.811, -8.046], [-10.451, 6.763, -7.885], [-2.062, 6.717, -7.938], [-2.06, 4.181, -7.75], [-6.272, 4.104, -7.693], [2.112, 4.252, -7.752], [-6.242, 10.999, -7.656], [-6.292, 6.628, -7.709], [-4.13, 3.295, -6.588], [0.02, 7.534, -6.684], [0.032, 3.351, -6.598], [-0.027, 0.805, -6.662], [-4.179, 10.036, -6.545], [-4.159, 7.514, -6.648], [-8.358, 10.126, -6.576], [-8.381, 7.587, -6.624], [0.0, 6.781, -4.214], [0.0, 4.226, -4.214], [0.0, 0.003, -4.214], [-8.341, 11.004, -4.214], [-4.17, 6.781, -4.214], [-4.17, 4.226, -4.214], [-8.341, 6.781, -4.214], [-4.17, 11.004, -4.214], [-2.085, 3.392, -3.01], [2.085, 7.615, -3.01], [2.085, 3.392, -3.01], [-10.426, 7.615, -3.01], [-6.256, 3.392, -3.01], [-2.085, 7.615, -3.01], [-6.256, 10.169, -3.01], [-6.256, 7.615, -3.01], [2.085, 6.781, -0.602], [2.085, 4.226, -0.602], [-10.426, 6.781, -0.602], [-6.256, 11.004, -0.602], [-2.085, 6.781, -0.602], [-2.085, 4.226, -0.602], [-6.256, 6.781, -0.602], [-6.256, 4.226, -0.602], [0.0, 3.392, 0.602], [0.0, 0.837, 0.602], [-8.341, 10.169, 0.602], [-8.341, 7.615, 0.602], [-4.17, 3.392, 0.602], [0.0, 7.615, 0.602], [-4.17, 10.169, 0.602], [-4.17, 7.615, 0.602], [0.0, 0.003, 3.01], [-8.341, 11.004, 3.01], [-8.341, 6.781, 3.01], [-4.17, 11.004, 3.01], [0.0, 6.781, 3.01], [0.0, 4.226, 3.01], [-4.17, 6.781, 3.01], [-4.17, 4.226, 3.01], [2.085, 3.392, 4.214], [-10.426, 7.615, 4.214], [-6.256, 10.169, 4.214], [-6.256, 7.615, 4.214], [-2.085, 3.392, 4.214], [2.085, 7.615, 4.214], [-6.256, 3.392, 4.214], [-2.085, 7.615, 4.214], [-10.426, 6.718, 6.577], [-6.263, 10.955, 6.638], [-6.222, 6.739, 6.607], [-6.274, 4.186, 6.654], [2.1, 6.734, 6.578], [2.085, 4.196, 6.631], [-2.114, 6.768, 6.616], [-2.094, 4.216, 6.639], [0.018, 7.643, 7.678], [-8.345, 7.595, 7.714], [0.009, 0.819, 7.731], [-4.188, 10.085, 7.85], [-0.008, 3.366, 7.835], [-8.352, 10.139, 7.859], [-4.177, 7.541, 7.876], [-4.171, 3.411, 7.892], [0.106, 6.751, 10.023], [-8.418, 6.667, 10.047], [-8.338, 13.492, 10.099], [0.043, 4.23, 10.233], [-4.303, 10.916, 10.271], [-4.161, 6.707, 10.348], [-8.36, 10.963, 10.273], [-4.193, 4.173, 10.344], [-1.954, 7.626, 11.161], [2.132, 7.716, 11.204], [-10.445, 7.61, 11.241], [-6.379, 7.474, 11.283], [-2.182, 10.163, 11.453], [2.074, 3.393, 11.523], [-6.34, 10.022, 11.541], [-2.036, 3.52, 11.538], [-1.174, 7.452, 13.534], [-6.868, 6.631, 13.602], [-10.598, 6.928, 13.627], [2.282, 7.215, 13.629], [-2.834, 9.996, 13.97], [-3.98, 6.255, 13.919], [-1.609, 3.916, 14.04], [2.116, 3.718, 14.067], [-6.642, 10.16, 14.084], [-3.503, 4.4, 15.363], [-4.817, 9.916, 15.451], [-3.205, 7.851, 15.434], [-8.548, 10.32, 15.463], [0.257, 3.854, 15.45], [-1.208, 9.463, 15.489], [-1.406, 5.831, 15.546], [-6.576, 11.95, 15.548], [-10.519, 8.694, 15.577], [2.225, 5.509, 15.565], [-8.769, 6.754, 15.578], [0.012, 0.321, 15.575], [-6.866, 8.371, 15.599], [-1.736, 2.258, 15.566], [-7.138, 4.821, 15.564], [0.466, 7.462, 15.583], [-5.231, 6.384, 15.701], [-3.588, 2.576, 17.233], [-10.651, 6.917, 17.281], [-1.368, 7.686, 17.247], [-3.066, 9.687, 17.271], [2.332, 7.293, 17.277], [-5.247, 4.483, 17.271], [-6.739, 10.142, 17.329], [2.092, 3.72, 17.321], [0.383, 5.647, 17.314], [-8.444, 12.066, 17.322], [-1.584, 4.093, 17.301], [0.128, 2.14, 17.322], [-3.292, 6.098, 17.296], [-8.939, 4.906, 17.326], [-8.704, 8.567, 17.339], [-7.008, 6.555, 17.331], [-5.013, 8.184, 17.327], [2.21, 5.525, 19.053], [0.485, 7.52, 19.003], [-1.226, 9.484, 19.024], [-3.174, 7.907, 19.03], [-4.899, 9.917, 19.079], [-6.613, 11.914, 19.068], [0.005, 0.333, 19.046], [-1.733, 2.313, 19.029], [-3.421, 4.314, 19.034], [-7.088, 4.706, 19.025], [-8.833, 6.725, 19.059], [-10.543, 8.701, 19.064], [0.251, 3.907, 19.076], [-1.468, 5.912, 19.029], [-5.142, 6.31, 19.02], [-6.859, 8.328, 19.065], [-8.583, 10.315, 19.092], [2.329, 7.312, 20.785], [-3.571, 2.528, 20.775], [-5.256, 4.507, 20.764], [-3.06, 9.697, 20.781], [-8.927, 4.918, 20.801], [-10.666, 6.914, 20.807], [0.112, 2.13, 20.806], [-1.596, 4.122, 20.776], [-3.307, 6.117, 20.786], [-6.976, 6.502, 20.775], [-8.699, 8.508, 20.818], [2.081, 3.733, 20.795], [0.364, 5.733, 20.787], [-1.344, 7.697, 20.786], [-5.006, 8.091, 20.786], [-6.745, 10.113, 20.801], [-8.455, 12.108, 20.817], [-1.736, 2.344, 22.526], [-3.438, 4.314, 22.544], [-5.147, 6.289, 22.526], [-7.086, 4.7, 22.539], [-8.812, 6.693, 22.537], [-10.54, 8.721, 22.535], [0.234, 3.947, 22.551], [-1.478, 5.907, 22.539], [-3.184, 7.906, 22.541], [-6.843, 8.296, 22.523], [-8.582, 10.316, 22.56], [2.207, 5.524, 22.546], [0.484, 7.525, 22.535], [-1.236, 9.5, 22.54], [-4.897, 9.891, 22.543], [-6.599, 11.886, 22.556], [0.002, 0.339, 22.544], [-1.619, 4.124, 24.3], [-3.32, 6.124, 24.286], [-5.019, 8.078, 24.284], [-6.977, 6.508, 24.279], [-8.676, 8.488, 24.254], [2.082, 3.743, 24.287], [0.353, 5.757, 24.295], [-1.359, 7.704, 24.291], [-3.078, 9.67, 24.313], [-6.732, 10.081, 24.29], [-8.44, 12.121, 24.308], [2.328, 7.335, 24.262], [-3.571, 2.51, 24.305], [-5.269, 4.499, 24.304], [-8.914, 4.887, 24.299], [-10.658, 6.918, 24.261], [0.117, 2.133, 24.259]]}}, {"contact_face": "(111)", "contact_strains_percent": [4.9, -2.7], "area_angstrom2": 84.8, "formula": "Cd36Cu105S43", "electron_barrier_eV": 0.28, "hole_barrier_eV": 1.88, "interface_energy_J_per_m2": 0.96, "rough_electron_barriers_at_the_semiconductors_upper_and_lower_faces_from_the_field_in_its_middle_eV": [0.23, 0.34], "k_mesh": [4, 4, 1], "largest_force_eV_per_angstrom": 0.057, "relaxation_settled": true, "thickest_mixed_layer_angstrom": 2.5, "contact_atoms": 105, "contact_atoms_over_3.6_angstrom_from_the_semiconductors": 70, "structure_from_the_learned_potential": {"lattice_angstrom": [[4.17, 6.778, 0.0], [-8.341, 6.778, 0.0], [-5.309, -0.169, 37.703]], "species": ["Cu", "Cu", "Cu", "Cu", "Cu", "Cu", "Cu", "Cu", "Cu", "Cu", "Cu", "Cu", "Cu", "Cu", "Cu", "S", "Cu", "Cu", "Cu", "Cu", "Cu", "Cu", "Cu", "Cu", "Cu", "Cu", "Cu", "Cu", "S", "S", "Cu", "S", "S", "Cu", "S", "S", "Cd", "Cd", "Cd", "Cd", "Cd", "Cd", "S", "S", "S", "Cd", "S", "Cd", "S", "Cd", "S", "Cd", "S", "Cd", "S", "Cd", "S", "Cd", "S", "Cd", "S", "Cd", "S", "Cd", "S", "Cd", "S", "Cd", "S", "Cd", "S", "Cd", "S", "Cd", "S", "Cd", "S", "Cd", "S", "Cd", "S", "Cd", "S", "Cd", "S", "Cd", "S", "Cd", "S", "Cd", "S", "Cd", "S", "S", "S", "S", "Cd", "Cd", "Cd", "Cd", "Cd", "Cd", "S", "S", "Cu", "S", "S", "S", "S", "Cu", "Cu", "Cu", "Cu", "Cu", "Cu", "Cu", "Cu", "Cu", "Cu", "Cu", "Cu", "Cu", "Cu", "Cu", "Cu", "Cu", "Cu", "Cu", "Cu", "Cu", "Cu", "Cu", "Cu", "Cu", "Cu", "Cu", "Cu", "Cu", "Cu", "Cu", "Cu", "Cu", "Cu", "Cu", "Cu", "Cu", "Cu", "Cu", "Cu", "Cu", "Cu", "Cu", "Cu", "Cu", "Cu", "Cu", "Cu", "Cu", "Cu", "Cu", "Cu", "Cu", "Cu", "Cu", "Cu", "Cu", "Cu", "Cu", "Cu", "Cu", "Cu", "Cu", "Cu", "Cu", "Cu", "Cu", "Cu", "Cu", "Cu", "Cu", "Cu", "Cu", "Cu", "Cu"], "cartesian_positions_angstrom": [[-4.958, 11.22, -14.954], [-3.866, 8.965, -14.923], [-0.577, 2.154, -14.884], [-6.346, 8.9, -14.914], [-4.131, 4.392, -14.831], [-7.758, 6.717, -14.879], [-5.271, 6.649, -14.861], [-2.466, 11.229, -14.864], [0.897, 4.44, -14.812], [-2.727, 6.672, -14.812], [-1.643, 4.442, -14.8], [1.137, 8.911, -14.762], [-0.238, 6.67, -14.729], [-1.382, 8.924, -14.752], [2.283, 6.652, -14.737], [0.692, 2.845, -13.075], [-4.064, 7.568, -12.954], [-3.892, 12.2, -12.943], [-5.304, 9.8, -12.89], [-2.918, 5.254, -12.804], [-2.787, 9.798, -12.837], [-5.452, 5.251, -12.816], [-0.217, 9.716, -12.784], [-0.353, 5.162, -12.743], [0.977, 7.472, -12.749], [-0.76, 0.921, -12.708], [-6.56, 7.451, -12.702], [-1.564, 7.473, -12.658], [-4.207, 10.878, -11.217], [-4.148, 4.367, -10.984], [-4.184, 6.687, -10.672], [2.157, 7.678, -10.64], [0.004, 4.772, -10.574], [-0.009, 7.021, -10.52], [-6.242, 7.506, -10.362], [-2.158, 7.628, -10.273], [-1.944, 3.327, -10.052], [1.946, 3.223, -10.047], [-2.142, 10.109, -9.923], [2.113, 6.732, -8.052], [-6.284, 6.778, -7.882], [-2.08, 6.652, -7.815], [-2.13, 4.132, -7.667], [2.126, 4.201, -7.727], [-2.085, 11.016, -7.645], [-4.194, 3.261, -6.539], [0.039, 7.508, -6.708], [-4.177, 10.09, -6.558], [-4.172, 7.554, -6.665], [0.023, 3.354, -6.585], [-0.039, 0.796, -6.697], [0.0, 6.781, -4.214], [0.0, 4.226, -4.214], [-4.17, 6.781, -4.214], [-4.17, 4.226, -4.214], [0.0, 0.003, -4.214], [-4.17, 11.004, -4.214], [-2.085, 3.392, -3.01], [2.085, 7.615, -3.01], [-2.085, 10.169, -3.01], [-2.085, 7.615, -3.01], [2.085, 3.392, -3.01], [-6.256, 7.615, -3.01], [2.085, 6.781, -0.602], [2.085, 4.226, -0.602], [-2.085, 6.781, -0.602], [-2.085, 4.226, -0.602], [-6.256, 6.781, -0.602], [-2.085, 11.004, -0.602], [0.0, 3.392, 0.602], [0.0, 0.837, 0.602], [-4.17, 3.392, 0.602], [0.0, 7.615, 0.602], [-4.17, 10.169, 0.602], [-4.17, 7.615, 0.602], [0.0, 0.003, 3.01], [-4.17, 11.004, 3.01], [0.0, 6.781, 3.01], [0.0, 4.226, 3.01], [-4.17, 6.781, 3.01], [-4.17, 4.226, 3.01], [2.085, 3.392, 4.214], [-6.256, 7.615, 4.214], [-2.085, 3.392, 4.214], [2.085, 7.615, 4.214], [-2.085, 10.169, 4.214], [-2.085, 7.615, 4.214], [-6.262, 6.648, 6.522], [-2.044, 10.895, 6.71], [2.062, 6.719, 6.574], [2.132, 4.175, 6.672], [-2.062, 6.728, 6.576], [-2.112, 4.181, 6.684], [0.014, 0.857, 7.597], [-4.196, 7.509, 7.702], [0.004, 7.602, 7.768], [-4.138, 10.046, 7.89], [0.002, 3.39, 7.834], [-4.136, 3.355, 8.022], [-8.219, 6.707, 9.882], [-4.347, 6.471, 9.961], [-0.04, 6.746, 10.11], [-4.027, 11.033, 10.314], [0.03, 4.237, 10.29], [2.17, 3.771, 10.488], [-4.04, 4.066, 10.61], [-6.212, 8.12, 10.797], [-2.32, 7.819, 10.915], [2.237, 7.838, 10.962], [-2.706, 4.7, 12.538], [-5.217, 4.684, 12.563], [-3.559, 11.466, 12.579], [-0.189, 4.655, 12.578], [0.087, 9.229, 12.591], [-4.93, 9.228, 12.62], [0.936, 2.421, 12.644], [-2.418, 9.257, 12.663], [-6.319, 6.892, 12.695], [-1.564, 2.495, 12.671], [-3.771, 6.984, 12.676], [3.669, 6.966, 12.696], [-1.278, 6.919, 12.698], [1.17, 6.921, 12.724], [2.309, 4.704, 12.773], [-6.498, 5.472, 14.623], [-1.512, 5.466, 14.621], [-3.72, 10.021, 14.653], [-4.009, 5.516, 14.632], [-0.357, 3.235, 14.659], [-2.876, 3.266, 14.652], [-1.205, 10.026, 14.663], [-5.08, 7.77, 14.692], [-0.089, 7.792, 14.676], [0.979, 5.502, 14.692], [-7.596, 7.753, 14.712], [-4.806, 12.301, 14.711], [-6.21, 10.006, 14.721], [-2.591, 7.774, 14.729], [2.416, 7.786, 14.739], [-4.993, 10.834, 16.746], [2.215, 6.309, 16.726], [-0.306, 6.319, 16.694], [-1.384, 8.593, 16.725], [-2.502, 10.841, 16.718], [-7.779, 6.307, 16.748], [-0.539, 1.807, 16.744], [1.115, 8.598, 16.714], [-4.17, 4.076, 16.697], [-5.295, 6.311, 16.714], [-6.379, 8.572, 16.748], [0.835, 4.058, 16.73], [-1.664, 4.06, 16.704], [-2.798, 6.305, 16.704], [-3.888, 8.582, 16.751], [-3.788, 11.643, 18.808], [3.428, 7.128, 18.777], [0.918, 7.138, 18.728], [-0.185, 9.413, 18.747], [-5.458, 4.884, 18.781], [-6.577, 7.131, 18.787], [0.662, 2.614, 18.781], [-1.849, 2.619, 18.755], [-2.965, 4.883, 18.76], [-4.085, 7.124, 18.798], [-5.178, 9.39, 18.812], [2.047, 4.87, 18.783], [-0.464, 4.884, 18.747], [-1.594, 7.14, 18.741], [-2.683, 9.396, 18.787], [-6.74, 5.706, 20.846], [0.474, 1.164, 20.832], [2.118, 7.939, 20.788], [-3.153, 3.435, 20.781], [-4.249, 5.69, 20.882], [-5.389, 7.939, 20.867], [1.856, 3.421, 20.843], [-0.635, 3.446, 20.774], [-1.758, 5.724, 20.784], [-2.887, 7.945, 20.847], [-3.969, 10.19, 20.876], [3.258, 5.686, 20.833], [0.744, 5.706, 20.779], [-0.383, 7.958, 20.761], [-1.481, 10.226, 20.822]]}, "structure_relaxed_in_r2scan": {"lattice_angstrom": [[4.17, 6.778, 0.0], [-8.341, 6.778, 0.0], [-5.311, -0.173, 37.726]], "species": ["Cu", "Cu", "Cu", "Cu", "Cu", "Cu", "Cu", "Cu", "Cu", "Cu", "Cu", "Cu", "Cu", "Cu", "Cu", "S", "Cu", "Cu", "Cu", "Cu", "Cu", "Cu", "Cu", "Cu", "Cu", "Cu", "Cu", "Cu", "S", "S", "Cu", "S", "S", "Cu", "S", "S", "Cd", "Cd", "Cd", "Cd", "Cd", "Cd", "S", "S", "S", "Cd", "S", "Cd", "S", "Cd", "S", "Cd", "S", "Cd", "S", "Cd", "S", "Cd", "S", "Cd", "S", "Cd", "S", "Cd", "S", "Cd", "S", "Cd", "S", "Cd", "S", "Cd", "S", "Cd", "S", "Cd", "S", "Cd", "S", "Cd", "S", "Cd", "S", "Cd", "S", "Cd", "S", "Cd", "S", "Cd", "S", "Cd", "S", "S", "S", "S", "Cd", "Cd", "Cd", "Cd", "Cd", "Cd", "S", "S", "Cu", "S", "S", "S", "S", "Cu", "Cu", "Cu", "Cu", "Cu", "Cu", "Cu", "Cu", "Cu", "Cu", "Cu", "Cu", "Cu", "Cu", "Cu", "Cu", "Cu", "Cu", "Cu", "Cu", "Cu", "Cu", "Cu", "Cu", "Cu", "Cu", "Cu", "Cu", "Cu", "Cu", "Cu", "Cu", "Cu", "Cu", "Cu", "Cu", "Cu", "Cu", "Cu", "Cu", "Cu", "Cu", "Cu", "Cu", "Cu", "Cu", "Cu", "Cu", "Cu", "Cu", "Cu", "Cu", "Cu", "Cu", "Cu", "Cu", "Cu", "Cu", "Cu", "Cu", "Cu", "Cu", "Cu", "Cu", "Cu", "Cu", "Cu", "Cu", "Cu", "Cu", "Cu", "Cu", "Cu", "Cu", "Cu"], "cartesian_positions_angstrom": [[-4.964, 11.235, -14.951], [-3.873, 8.981, -14.932], [-0.585, 2.176, -14.887], [-6.35, 8.915, -14.92], [-4.138, 4.405, -14.844], [-7.772, 6.728, -14.877], [-5.28, 6.669, -14.874], [-2.478, 11.245, -14.872], [0.885, 4.45, -14.824], [-2.732, 6.687, -14.833], [-1.656, 4.457, -14.8], [1.141, 8.927, -14.763], [-0.24, 6.686, -14.746], [-1.386, 8.946, -14.786], [2.274, 6.664, -14.737], [0.698, 2.856, -13.072], [-4.055, 7.578, -12.974], [-3.88, 12.211, -12.932], [-5.286, 9.788, -12.9], [-2.929, 5.283, -12.816], [-2.784, 9.807, -12.854], [-5.45, 5.261, -12.842], [-0.238, 9.733, -12.796], [-0.349, 5.188, -12.746], [0.969, 7.49, -12.766], [-0.766, 0.932, -12.718], [-6.53, 7.457, -12.7], [-1.576, 7.495, -12.684], [-4.213, 10.879, -11.22], [-4.124, 4.373, -10.991], [-4.163, 6.674, -10.725], [2.162, 7.666, -10.629], [0.017, 4.761, -10.576], [-0.022, 7.021, -10.582], [-6.221, 7.502, -10.345], [-2.155, 7.616, -10.227], [-1.942, 3.318, -10.055], [1.956, 3.22, -10.057], [-2.121, 10.108, -9.964], [2.111, 6.747, -8.092], [-6.285, 6.776, -7.885], [-2.081, 6.667, -7.81], [-2.123, 4.148, -7.653], [2.13, 4.218, -7.717], [-2.081, 11.014, -7.655], [-4.192, 3.262, -6.552], [0.049, 7.514, -6.69], [-4.17, 10.095, -6.571], [-4.178, 7.564, -6.644], [0.03, 3.355, -6.596], [-0.043, 0.802, -6.689], [0.0, 6.781, -4.214], [0.0, 4.226, -4.214], [-4.17, 6.781, -4.214], [-4.17, 4.226, -4.214], [0.0, 0.003, -4.214], [-4.17, 11.004, -4.214], [-2.085, 3.392, -3.01], [2.085, 7.615, -3.01], [-2.085, 10.169, -3.01], [-2.085, 7.615, -3.01], [2.085, 3.392, -3.01], [-6.256, 7.615, -3.01], [2.085, 6.781, -0.602], [2.085, 4.226, -0.602], [-2.085, 6.781, -0.602], [-2.085, 4.226, -0.602], [-6.256, 6.781, -0.602], [-2.085, 11.004, -0.602], [0.0, 3.392, 0.602], [0.0, 0.837, 0.602], [-4.17, 3.392, 0.602], [0.0, 7.615, 0.602], [-4.17, 10.169, 0.602], [-4.17, 7.615, 0.602], [0.0, 0.003, 3.01], [-4.17, 11.004, 3.01], [0.0, 6.781, 3.01], [0.0, 4.226, 3.01], [-4.17, 6.781, 3.01], [-4.17, 4.226, 3.01], [2.085, 3.392, 4.214], [-6.256, 7.615, 4.214], [-2.085, 3.392, 4.214], [2.085, 7.615, 4.214], [-2.085, 10.169, 4.214], [-2.085, 7.615, 4.214], [-6.266, 6.646, 6.532], [-2.036, 10.901, 6.69], [2.059, 6.719, 6.585], [2.123, 4.184, 6.646], [-2.06, 6.725, 6.584], [-2.121, 4.186, 6.669], [0.011, 0.866, 7.581], [-4.194, 7.539, 7.662], [0.001, 7.609, 7.754], [-4.141, 10.075, 7.888], [-0.004, 3.395, 7.832], [-4.138, 3.363, 8.058], [-8.238, 6.731, 9.898], [-4.325, 6.493, 9.942], [-0.03, 6.731, 10.116], [-4.017, 11.055, 10.269], [0.048, 4.227, 10.26], [2.192, 3.734, 10.523], [-4.051, 4.091, 10.589], [-6.194, 8.124, 10.778], [-2.306, 7.823, 10.892], [2.214, 7.884, 10.931], [-2.707, 4.687, 12.539], [-5.22, 4.674, 12.562], [-3.573, 11.448, 12.572], [-0.172, 4.643, 12.574], [0.093, 9.23, 12.6], [-4.928, 9.224, 12.629], [0.943, 2.413, 12.654], [-2.417, 9.235, 12.674], [-6.317, 6.899, 12.683], [-1.555, 2.477, 12.684], [-3.764, 6.982, 12.689], [3.672, 6.961, 12.699], [-1.273, 6.92, 12.688], [1.185, 6.913, 12.704], [2.309, 4.692, 12.779], [-6.496, 5.475, 14.628], [-1.512, 5.464, 14.62], [-3.719, 10.01, 14.666], [-4.006, 5.499, 14.63], [-0.355, 3.224, 14.669], [-2.874, 3.265, 14.654], [-1.199, 10.02, 14.665], [-5.076, 7.765, 14.702], [-0.087, 7.785, 14.676], [0.987, 5.502, 14.693], [-7.596, 7.745, 14.72], [-4.804, 12.29, 14.712], [-6.207, 10.003, 14.726], [-2.585, 7.771, 14.731], [2.416, 7.777, 14.734], [-4.998, 10.843, 16.756], [2.217, 6.316, 16.736], [-0.305, 6.319, 16.704], [-1.388, 8.592, 16.733], [-2.507, 10.843, 16.716], [-7.781, 6.303, 16.76], [-0.544, 1.806, 16.75], [1.115, 8.6, 16.721], [-4.173, 4.08, 16.711], [-5.293, 6.313, 16.725], [-6.383, 8.578, 16.76], [0.831, 4.064, 16.736], [-1.663, 4.063, 16.709], [-2.798, 6.311, 16.715], [-3.888, 8.588, 16.768], [-3.794, 11.641, 18.822], [3.428, 7.133, 18.778], [0.917, 7.142, 18.736], [-0.186, 9.411, 18.75], [-5.466, 4.881, 18.786], [-6.575, 7.132, 18.788], [0.656, 2.62, 18.785], [-1.852, 2.624, 18.766], [-2.965, 4.88, 18.764], [-4.084, 7.128, 18.8], [-5.181, 9.397, 18.819], [2.04, 4.875, 18.788], [-0.469, 4.888, 18.758], [-1.587, 7.144, 18.754], [-2.681, 9.402, 18.795], [-6.741, 5.711, 20.852], [0.469, 1.166, 20.831], [2.119, 7.943, 20.789], [-3.162, 3.442, 20.792], [-4.251, 5.698, 20.881], [-5.39, 7.946, 20.871], [1.855, 3.434, 20.843], [-0.639, 3.451, 20.785], [-1.766, 5.728, 20.796], [-2.891, 7.95, 20.852], [-3.972, 10.192, 20.886], [3.252, 5.691, 20.834], [0.735, 5.716, 20.785], [-0.383, 7.966, 20.781], [-1.48, 10.229, 20.835]]}}, {"contact_face": "(111)", "contact_strains_percent": [4.0, -1.9], "area_angstrom2": 113.1, "formula": "Cd50Cu142S55", "electron_barrier_eV": 0.2, "hole_barrier_eV": 1.96, "interface_energy_J_per_m2": 1.06, "k_mesh": [4, 2, 1], "largest_force_eV_per_angstrom": 0.055, "relaxation_settled": true, "thickest_mixed_layer_angstrom": 1.6, "contact_atoms": 142, "contact_atoms_over_3.6_angstrom_from_the_semiconductors": 97, "structure_from_the_learned_potential": {"lattice_angstrom": [[0.0, 6.778, 0.0], [-16.681, 0.0, 0.0], [3.544, -0.729, 37.665]], "species": ["Cu", "Cu", "Cu", "Cu", "Cu", "Cu", "Cu", "Cu", "Cu", "Cu", "Cu", "Cu", "Cu", "Cu", "Cu", "Cu", "Cu", "Cu", "Cu", "Cu", "Cu", "Cu", "Cu", "Cu", "Cu", "Cu", "Cu", "Cu", "Cu", "Cu", "Cu", "Cu", "Cu", "Cu", "Cu", "Cu", "Cu", "Cu", "Cu", "Cu", "S", "S", "S", "Cu", "S", "S", "S", "Cd", "S", "Cd", "Cd", "Cd", "Cd", "Cd", "Cd", "Cd", "S", "S", "S", "Cd", "S", "Cd", "S", "Cd", "S", "Cd", "S", "Cd", "S", "Cd", "S", "Cd", "S", "Cd", "S", "Cd", "S", "Cd", "S", "Cd", "S", "Cd", "S", "Cd", "S", "Cd", "S", "Cd", "S", "Cd", "S", "Cd", "S", "Cd", "S", "Cd", "S", "Cd", "S", "Cd", "S", "Cd", "S", "Cd", "S", "Cd", "S", "Cd", "S", "Cd", "S", "Cd", "S", "Cd", "S", "Cd", "S", "Cd", "S", "Cd", "S", "Cd", "S", "Cd", "S", "S", "S", "Cd", "S", "Cd", "S", "Cd", "Cd", "Cd", "Cd", "Cd", "S", "Cd", "S", "S", "S", "Cu", "Cu", "S", "S", "S", "S", "Cd", "Cu", "Cu", "Cu", "Cu", "Cu", "Cu", "Cu", "Cu", "Cu", "Cu", "Cu", "Cu", "Cu", "Cu", "Cu", "Cu", "Cu", "Cu", "Cu", "Cu", "Cu", "Cu", "Cu", "Cu", "Cu", "Cu", "Cu", "Cu", "Cu", "Cu", "Cu", "Cu", "Cu", "Cu", "Cu", "Cu", "Cu", "Cu", "Cu", "Cu", "Cu", "Cu", "Cu", "Cu", "Cu", "Cu", "Cu", "Cu", "Cu", "Cu", "Cu", "Cu", "Cu", "Cu", "Cu", "Cu", "Cu", "Cu", "Cu", "Cu", "Cu", "Cu", "Cu", "Cu", "Cu", "Cu", "Cu", "Cu", "Cu", "Cu", "Cu", "Cu", "Cu", "Cu", "Cu", "Cu", "Cu", "Cu", "Cu", "Cu", "Cu", "Cu", "Cu", "Cu", "Cu", "Cu", "Cu", "Cu", "Cu", "Cu", "Cu", "Cu", "Cu", "Cu", "Cu", "Cu", "Cu", "Cu", "Cu"], "cartesian_positions_angstrom": [[-12.118, 4.2, -14.706], [-0.447, 4.896, -14.628], [-12.979, 6.573, -14.65], [-6.32, 1.11, -14.632], [-7.124, 3.486, -14.639], [-13.824, 2.188, -14.629], [-9.632, 3.846, -14.64], [-11.285, 1.826, -14.615], [-10.443, 6.232, -14.626], [-14.624, 4.576, -14.609], [-7.936, 5.894, -14.614], [-3.789, 0.8, -14.578], [-2.118, 2.847, -14.562], [-5.452, 5.506, -14.585], [-4.612, 3.161, -14.56], [-1.275, 0.477, -14.556], [-15.476, 0.136, -14.576], [-16.317, 2.492, -14.554], [-2.956, 5.221, -14.528], [-8.796, 1.467, -14.541], [-11.778, 5.656, -12.687], [-12.634, 1.25, -12.66], [-13.475, 3.609, -12.655], [-5.167, 0.162, -12.628], [-5.954, 2.508, -12.623], [-15.92, 3.9, -12.607], [-10.996, 3.279, -12.622], [-9.284, 5.327, -12.628], [-1.745, 4.26, -12.58], [-6.743, 4.895, -12.589], [-8.5, 2.887, -12.576], [-3.445, 2.209, -12.524], [-2.611, 6.642, -12.52], [-0.092, 6.292, -12.52], [-15.132, 1.558, -12.533], [-10.148, 0.888, -12.51], [-0.951, 1.852, -12.483], [-14.28, 6.015, -12.522], [-4.263, 4.531, -12.439], [-7.62, 0.53, -12.471], [-8.206, 4.392, -10.856], [-12.285, 4.356, -10.851], [-0.29, 4.728, -10.807], [-12.25, 0.106, -10.485], [-6.247, 0.975, -10.461], [-2.098, 1.065, -10.41], [-14.4, 0.656, -10.436], [-4.153, 6.177, -10.321], [-10.143, 0.667, -10.198], [-14.738, 3.271, -10.198], [-5.727, 3.589, -10.182], [-2.696, 3.6, -10.155], [-10.223, 3.117, -9.827], [-6.328, 0.034, -7.915], [-14.614, 6.662, -7.929], [-2.022, 0.03, -7.862], [-14.62, 4.118, -7.837], [-6.214, 4.25, -7.781], [-2.131, 4.248, -7.756], [-10.437, 6.672, -7.762], [-10.423, 4.156, -7.586], [-8.259, 3.355, -6.572], [-8.342, 0.814, -6.64], [-4.174, 3.355, -6.56], [-4.182, 0.808, -6.708], [-16.713, 3.374, -6.61], [-16.636, 0.811, -6.675], [-12.578, 3.298, -6.563], [-12.559, 0.754, -6.667], [-4.17, 0.003, -4.214], [-4.17, 4.226, -4.214], [-16.681, 0.003, -4.214], [-16.681, 4.226, -4.214], [-12.511, 0.003, -4.214], [-12.511, 4.226, -4.214], [-8.341, 0.003, -4.214], [-8.341, 4.226, -4.214], [-6.256, 3.392, -3.01], [-6.256, 0.837, -3.01], [-2.085, 3.392, -3.01], [-2.085, 0.837, -3.01], [-14.596, 3.392, -3.01], [-14.596, 0.837, -3.01], [-10.426, 3.392, -3.01], [-10.426, 0.837, -3.01], [-2.085, 0.003, -0.602], [-2.085, 4.226, -0.602], [-14.596, 0.003, -0.602], [-14.596, 4.226, -0.602], [-10.426, 0.003, -0.602], [-10.426, 4.226, -0.602], [-6.256, 0.003, -0.602], [-6.256, 4.226, -0.602], [-4.17, 3.392, 0.602], [-4.17, 0.837, 0.602], [-16.681, 3.392, 0.602], [-16.681, 0.837, 0.602], [-12.511, 3.392, 0.602], [-12.511, 0.837, 0.602], [-8.341, 3.392, 0.602], [-8.341, 0.837, 0.602], [-16.681, 0.003, 3.01], [-16.681, 4.226, 3.01], [-12.511, 0.003, 3.01], [-12.511, 4.226, 3.01], [-8.341, 0.003, 3.01], [-8.341, 4.226, 3.01], [-4.17, 0.003, 3.01], [-4.17, 4.226, 3.01], [-2.085, 3.392, 4.214], [-2.085, 0.837, 4.214], [-14.596, 3.392, 4.214], [-14.596, 0.837, 4.214], [-10.426, 3.392, 4.214], [-10.426, 0.837, 4.214], [-6.256, 3.392, 4.214], [-6.256, 0.837, 4.214], [-14.52, -0.094, 6.547], [-14.544, 4.151, 6.654], [-10.365, -0.023, 6.605], [-10.398, 4.19, 6.684], [-6.312, -0.031, 6.598], [-6.28, 4.193, 6.687], [-2.128, -0.089, 6.529], [-2.153, 4.164, 6.658], [-16.668, 0.788, 7.562], [-4.18, 0.842, 7.679], [-16.683, 3.314, 7.704], [-12.487, 0.782, 7.768], [-12.467, 3.32, 7.893], [-8.332, 0.82, 7.904], [-8.335, 3.382, 7.96], [-4.222, 3.374, 7.959], [-0.173, 6.554, 9.792], [-4.053, 6.614, 9.938], [-12.443, 6.648, 10.091], [-0.216, 4.088, 10.133], [-8.294, 0.047, 10.309], [-12.63, 4.135, 10.365], [-4.354, 4.204, 10.445], [-8.275, 4.238, 10.491], [-10.458, 4.086, 10.638], [-2.272, 3.465, 10.722], [-2.03, 1.09, 10.962], [-10.534, 1.371, 11.021], [-5.975, 1.132, 11.108], [-14.773, 0.358, 11.175], [-15.274, 3.856, 12.154], [-12.717, 3.536, 12.735], [-3.641, 4.521, 12.732], [-8.629, 5.05, 12.734], [-7.751, 2.752, 12.7], [-6.111, 4.816, 12.801], [-5.279, 2.505, 12.811], [-4.536, 0.11, 12.842], [-1.998, 6.554, 12.853], [-13.608, 5.921, 12.872], [-0.347, 1.809, 12.885], [-11.099, 5.464, 12.854], [-11.959, 1.077, 12.866], [-1.146, 4.233, 12.877], [-10.258, 3.04, 12.867], [-9.454, 0.643, 12.868], [-16.145, 6.27, 12.917], [-7.046, 0.322, 12.89], [-2.797, 2.17, 12.909], [-14.441, 1.569, 12.996], [-16.582, 3.258, 14.83], [-7.438, 4.161, 14.798], [-3.309, 5.927, 14.822], [-4.931, 3.866, 14.817], [-12.467, 4.935, 14.85], [-9.948, 4.514, 14.837], [-8.318, 6.507, 14.84], [-14.078, 2.961, 14.872], [-14.967, 5.283, 14.892], [-0.788, 5.635, 14.878], [-11.632, 2.539, 14.872], [-9.079, 2.141, 14.845], [-2.447, 3.582, 14.869], [-6.621, 1.822, 14.848], [-4.126, 1.517, 14.882], [-5.8, 6.209, 14.884], [-13.28, 0.54, 14.925], [-10.807, 0.132, 14.907], [-1.624, 1.209, 14.933], [-15.818, 0.897, 14.954], [-2.951, 0.556, 16.915], [-2.11, 4.988, 16.913], [-1.254, 2.636, 16.923], [-5.451, 0.874, 16.896], [-4.604, 5.281, 16.894], [-3.763, 2.933, 16.911], [-7.946, 1.195, 16.89], [-7.125, 5.598, 16.89], [-6.264, 3.25, 16.878], [-10.443, 1.579, 16.894], [-9.625, 5.955, 16.904], [-8.769, 3.589, 16.879], [-12.944, 1.952, 16.949], [-12.129, 6.334, 16.947], [-11.286, 3.963, 16.903], [-15.433, 2.319, 16.934], [-14.628, 6.703, 16.946], [-13.782, 4.332, 16.933], [-0.453, 0.25, 16.964], [-16.291, 4.662, 16.918], [-4.268, -0.07, 18.947], [-3.425, 4.342, 18.961], [-2.591, 1.978, 18.963], [-6.77, 0.262, 18.94], [-5.925, 4.675, 18.938], [-5.099, 2.303, 18.947], [-9.276, 0.611, 18.941], [-8.438, 5.014, 18.941], [-7.6, 2.637, 18.929], [-11.772, 0.984, 18.972], [-10.945, 5.376, 18.962], [-10.108, 2.994, 18.941], [-14.277, 1.333, 18.99], [-13.454, 5.735, 18.994], [-12.611, 3.364, 18.979], [-0.087, 1.674, 18.988], [-15.95, 6.072, 18.994], [-15.11, 3.709, 18.999], [-1.768, 6.392, 18.983], [-0.924, 4.036, 18.978], [-5.583, 6.108, 21.004], [-4.749, 3.729, 21.006], [-3.936, 1.343, 21.002], [-8.089, 6.443, 20.993], [-7.244, 4.075, 20.964], [-6.427, 1.684, 20.997], [-10.608, 0.022, 21.011], [-9.764, 4.417, 20.978], [-8.935, 2.027, 20.98], [-13.101, 0.372, 21.037], [-12.263, 4.782, 21.018], [-11.446, 2.403, 21.019], [-15.599, 0.708, 21.053], [-14.778, 5.12, 21.049], [-13.936, 2.735, 21.042], [-1.418, 1.029, 21.031], [-0.587, 5.437, 21.047], [-16.435, 3.08, 21.062], [-3.083, 5.752, 21.003], [-2.242, 3.389, 21.017]]}, "structure_relaxed_in_r2scan": {"lattice_angstrom": [[0.0, 6.778, 0.0], [-16.681, 0.0, 0.0], [3.503, -0.737, 37.677]], "species": ["Cu", "Cu", "Cu", "Cu", "Cu", "Cu", "Cu", "Cu", "Cu", "Cu", "Cu", "Cu", "Cu", "Cu", "Cu", "Cu", "Cu", "Cu", "Cu", "Cu", "Cu", "Cu", "Cu", "Cu", "Cu", "Cu", "Cu", "Cu", "Cu", "Cu", "Cu", "Cu", "Cu", "Cu", "Cu", "Cu", "Cu", "Cu", "Cu", "Cu", "S", "S", "S", "Cu", "S", "S", "S", "Cd", "S", "Cd", "Cd", "Cd", "Cd", "Cd", "Cd", "Cd", "S", "S", "S", "Cd", "S", "Cd", "S", "Cd", "S", "Cd", "S", "Cd", "S", "Cd", "S", "Cd", "S", "Cd", "S", "Cd", "S", "Cd", "S", "Cd", "S", "Cd", "S", "Cd", "S", "Cd", "S", "Cd", "S", "Cd", "S", "Cd", "S", "Cd", "S", "Cd", "S", "Cd", "S", "Cd", "S", "Cd", "S", "Cd", "S", "Cd", "S", "Cd", "S", "Cd", "S", "Cd", "S", "Cd", "S", "Cd", "S", "Cd", "S", "Cd", "S", "Cd", "S", "Cd", "S", "S", "S", "Cd", "S", "Cd", "S", "Cd", "Cd", "Cd", "Cd", "Cd", "S", "Cd", "S", "S", "S", "Cu", "Cu", "S", "S", "S", "S", "Cd", "Cu", "Cu", "Cu", "Cu", "Cu", "Cu", "Cu", "Cu", "Cu", "Cu", "Cu", "Cu", "Cu", "Cu", "Cu", "Cu", "Cu", "Cu", "Cu", "Cu", "Cu", "Cu", "Cu", "Cu", "Cu", "Cu", "Cu", "Cu", "Cu", "Cu", "Cu", "Cu", "Cu", "Cu", "Cu", "Cu", "Cu", "Cu", "Cu", "Cu", "Cu", "Cu", "Cu", "Cu", "Cu", "Cu", "Cu", "Cu", "Cu", "Cu", "Cu", "Cu", "Cu", "Cu", "Cu", "Cu", "Cu", "Cu", "Cu", "Cu", "Cu", "Cu", "Cu", "Cu", "Cu", "Cu", "Cu", "Cu", "Cu", "Cu", "Cu", "Cu", "Cu", "Cu", "Cu", "Cu", "Cu", "Cu", "Cu", "Cu", "Cu", "Cu", "Cu", "Cu", "Cu", "Cu", "Cu", "Cu", "Cu", "Cu", "Cu", "Cu", "Cu", "Cu", "Cu", "Cu", "Cu", "Cu", "Cu"], "cartesian_positions_angstrom": [[-12.114, 4.201, -14.706], [-0.441, 4.896, -14.625], [-12.981, 6.572, -14.664], [-6.307, 1.12, -14.641], [-7.121, 3.502, -14.635], [-13.811, 2.192, -14.648], [-9.624, 3.855, -14.642], [-11.27, 1.838, -14.638], [-10.435, 6.234, -14.638], [-14.622, 4.583, -14.612], [-7.935, 5.894, -14.612], [-3.781, 0.802, -14.59], [-2.106, 2.856, -14.572], [-5.451, 5.51, -14.598], [-4.604, 3.163, -14.58], [-1.267, 0.483, -14.569], [-15.469, 0.141, -14.58], [-16.303, 2.501, -14.562], [-2.95, 5.226, -14.541], [-8.781, 1.479, -14.557], [-11.776, 5.657, -12.704], [-12.616, 1.25, -12.706], [-13.477, 3.597, -12.654], [-5.15, 0.167, -12.641], [-5.952, 2.511, -12.647], [-15.927, 3.895, -12.6], [-11.007, 3.276, -12.632], [-9.283, 5.333, -12.626], [-1.748, 4.262, -12.574], [-6.73, 4.907, -12.571], [-8.509, 2.874, -12.575], [-3.455, 2.227, -12.558], [-2.615, 6.651, -12.529], [-0.084, 6.29, -12.543], [-15.129, 1.549, -12.526], [-10.158, 0.888, -12.519], [-0.96, 1.847, -12.501], [-14.264, 6.019, -12.521], [-4.258, 4.539, -12.447], [-7.608, 0.538, -12.499], [-8.213, 4.376, -10.872], [-12.296, 4.396, -10.844], [-0.286, 4.756, -10.803], [-12.277, 0.117, -10.529], [-6.265, 0.961, -10.441], [-2.106, 1.053, -10.371], [-14.418, 0.679, -10.379], [-4.16, 6.158, -10.336], [-10.165, 0.674, -10.19], [-14.74, 3.283, -10.217], [-5.718, 3.566, -10.196], [-2.691, 3.586, -10.164], [-10.242, 3.126, -9.852], [-6.309, 0.039, -7.94], [-14.633, 6.669, -7.927], [-2.045, 0.048, -7.898], [-14.622, 4.12, -7.826], [-6.227, 4.245, -7.774], [-2.129, 4.256, -7.742], [-10.439, 6.678, -7.77], [-10.424, 4.158, -7.58], [-8.26, 3.339, -6.581], [-8.335, 0.803, -6.627], [-4.179, 3.361, -6.576], [-4.186, 0.816, -6.668], [-16.72, 3.363, -6.622], [-16.656, 0.806, -6.654], [-12.577, 3.29, -6.576], [-12.565, 0.751, -6.647], [-4.17, 0.003, -4.214], [-4.17, 4.226, -4.214], [-16.681, 0.003, -4.214], [-16.681, 4.226, -4.214], [-12.511, 0.003, -4.214], [-12.511, 4.226, -4.214], [-8.341, 0.003, -4.214], [-8.341, 4.226, -4.214], [-6.256, 3.392, -3.01], [-6.256, 0.837, -3.01], [-2.085, 3.392, -3.01], [-2.085, 0.837, -3.01], [-14.596, 3.392, -3.01], [-14.596, 0.837, -3.01], [-10.426, 3.392, -3.01], [-10.426, 0.837, -3.01], [-2.085, 0.003, -0.602], [-2.085, 4.226, -0.602], [-14.596, 0.003, -0.602], [-14.596, 4.226, -0.602], [-10.426, 0.003, -0.602], [-10.426, 4.226, -0.602], [-6.256, 0.003, -0.602], [-6.256, 4.226, -0.602], [-4.17, 3.392, 0.602], [-4.17, 0.837, 0.602], [-16.681, 3.392, 0.602], [-16.681, 0.837, 0.602], [-12.511, 3.392, 0.602], [-12.511, 0.837, 0.602], [-8.341, 3.392, 0.602], [-8.341, 0.837, 0.602], [-16.681, 0.003, 3.01], [-16.681, 4.226, 3.01], [-12.511, 0.003, 3.01], [-12.511, 4.226, 3.01], [-8.341, 0.003, 3.01], [-8.341, 4.226, 3.01], [-4.17, 0.003, 3.01], [-4.17, 4.226, 3.01], [-2.085, 3.392, 4.214], [-2.085, 0.837, 4.214], [-14.596, 3.392, 4.214], [-14.596, 0.837, 4.214], [-10.426, 3.392, 4.214], [-10.426, 0.837, 4.214], [-6.256, 3.392, 4.214], [-6.256, 0.837, 4.214], [-14.524, -0.096, 6.56], [-14.545, 4.154, 6.634], [-10.365, -0.029, 6.618], [-10.392, 4.194, 6.655], [-6.308, -0.033, 6.61], [-6.273, 4.198, 6.664], [-2.118, -0.088, 6.543], [-2.138, 4.168, 6.634], [-16.664, 0.785, 7.57], [-4.174, 0.853, 7.656], [-16.68, 3.312, 7.729], [-12.487, 0.789, 7.752], [-12.465, 3.33, 7.892], [-8.329, 0.832, 7.884], [-8.331, 3.396, 7.967], [-4.206, 3.385, 7.961], [-0.16, 6.536, 9.824], [-4.05, 6.647, 9.952], [-12.402, 6.657, 10.107], [-0.162, 4.072, 10.133], [-8.287, 0.061, 10.322], [-12.571, 4.151, 10.321], [-4.302, 4.226, 10.398], [-8.243, 4.268, 10.437], [-10.414, 4.094, 10.651], [-2.231, 3.48, 10.75], [-2.011, 1.1, 10.954], [-10.515, 1.415, 11.002], [-5.971, 1.187, 11.087], [-14.742, 0.349, 11.178], [-15.303, 3.88, 12.293], [-12.711, 3.533, 12.724], [-3.655, 4.515, 12.74], [-8.642, 5.045, 12.733], [-7.758, 2.748, 12.758], [-6.128, 4.811, 12.864], [-5.282, 2.505, 12.819], [-4.538, 0.097, 12.848], [-2.01, 6.568, 12.852], [-13.591, 5.921, 12.863], [-0.36, 1.827, 12.934], [-11.094, 5.452, 12.886], [-11.94, 1.076, 12.862], [-1.182, 4.247, 12.916], [-10.26, 3.052, 12.886], [-9.448, 0.65, 12.86], [-16.157, 6.301, 12.915], [-7.034, 0.318, 12.866], [-2.81, 2.182, 12.904], [-14.424, 1.572, 12.974], [-16.595, 3.268, 14.865], [-7.452, 4.153, 14.823], [-3.308, 5.923, 14.83], [-4.943, 3.854, 14.842], [-12.47, 4.933, 14.862], [-9.946, 4.505, 14.864], [-8.307, 6.51, 14.84], [-14.087, 2.958, 14.86], [-14.963, 5.293, 14.892], [-0.784, 5.648, 14.89], [-11.634, 2.532, 14.878], [-9.085, 2.138, 14.857], [-2.46, 3.565, 14.889], [-6.618, 1.817, 14.851], [-4.128, 1.507, 14.884], [-5.798, 6.214, 14.894], [-13.277, 0.537, 14.921], [-10.799, 0.127, 14.912], [-1.635, 1.204, 14.942], [-15.808, 0.901, 14.952], [-2.956, 0.555, 16.929], [-2.116, 4.987, 16.914], [-1.262, 2.633, 16.936], [-5.459, 0.872, 16.906], [-4.604, 5.275, 16.907], [-3.771, 2.926, 16.927], [-7.951, 1.195, 16.899], [-7.126, 5.592, 16.897], [-6.275, 3.246, 16.902], [-10.448, 1.575, 16.901], [-9.625, 5.952, 16.908], [-8.774, 3.585, 16.904], [-12.952, 1.951, 16.95], [-12.13, 6.33, 16.954], [-11.298, 3.959, 16.915], [-15.432, 2.315, 16.944], [-14.628, 6.702, 16.957], [-13.791, 4.327, 16.932], [-0.457, 0.251, 16.974], [-16.292, 4.662, 16.93], [-4.28, -0.071, 18.953], [-3.433, 4.336, 18.972], [-2.601, 1.979, 18.973], [-6.782, 0.257, 18.942], [-5.934, 4.676, 18.952], [-5.112, 2.299, 18.956], [-9.29, 0.603, 18.948], [-8.447, 5.01, 18.947], [-7.61, 2.631, 18.942], [-11.782, 0.985, 18.967], [-10.954, 5.372, 18.967], [-10.121, 2.989, 18.945], [-14.286, 1.33, 19.006], [-13.466, 5.73, 18.998], [-12.624, 3.363, 18.985], [-0.093, 1.671, 18.991], [-15.961, 6.07, 18.998], [-15.117, 3.708, 19.008], [-1.783, 6.384, 18.989], [-0.932, 4.034, 18.977], [-5.601, 6.104, 21.011], [-4.765, 3.726, 21.01], [-3.946, 1.348, 21.001], [-8.108, 6.438, 20.996], [-7.266, 4.066, 20.967], [-6.444, 1.671, 20.999], [-10.632, 0.016, 21.008], [-9.782, 4.409, 20.98], [-8.951, 2.027, 20.972], [-13.109, 0.366, 21.033], [-12.285, 4.775, 21.021], [-11.468, 2.398, 21.019], [-15.617, 0.702, 21.055], [-14.798, 5.117, 21.055], [-13.952, 2.732, 21.05], [-1.433, 1.02, 21.022], [-0.607, 5.429, 21.046], [-16.456, 3.077, 21.06], [-3.107, 5.754, 21.01], [-2.256, 3.384, 21.023]]}}], "notes_on_the_results": {"notes": ["in cells 1, 3 and 4 the two interfaces together are rich in the semiconductor's anions, as the search could choose among a face's endings and add atoms; a real contact with fewer to draw on could have another barrier", "at electron barriers under 0.18 eV the Fermi level is inside r²SCAN's own conduction band, whose electrons may hold the barrier up", "in 2 of its 4 cells the two crystals have mixed, so the interface isn't abrupt: the barrier there is that of the mixed layer found, and not of the contact's own crystal and face, and the interface energy includes the heat of that reaction, as far as this thin cell and short search let it go", "the search could add or remove atoms at the chemical potentials given, as if from a reservoir, and the interface energy includes what that gained; had the two crystals been their only source, with pure elements left over, the same cells would give 1.36 J/m², or less if those elements reacted in turn", "the calculated gap is 0.2 to 0.4 eV narrower than the measured one"]}, "run_times": ["structure search with the learned potential PET-MAD, 8 runs (176 to 259 atoms): 897 to 2,087 s each on 16 vCPUs (AMD EPYC, Intel Xeon).", "r²SCAN relaxation in our DFT code, 2 runs (184 to 186 atoms): 328 to 680 s each on 16 vCPUs (AMD EPYC, Intel Xeon).", "r²SCAN single point in our DFT code (186 atoms): 2,243 s on 60 vCPUs (Intel Xeon).", "r²SCAN relaxation in our DFT code, 2 runs (247 to 254 atoms): 661 to 864 s each on 60 vCPUs (AMD EPYC).", "r²SCAN single point in our DFT code, 3 runs (184 to 254 atoms): 321 to 718 s each on 60 vCPUs (AMD EPYC, Intel Xeon)."]}